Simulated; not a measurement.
{"formula": "Na2Ba3Cr4F20", "space_group": "P2_1/c", "property": "magnetic ground state among collinear orders", "method": {"name": "r²SCAN+U (U = 1 eV on Cr)", "program": "dft", "known_error": "On oxides and halides with a U in our tests, it told rightly whether a magnet has a net moment or is an antiferromagnet in 158 of 184, missed measured ordered moments by 0.3 μB on average, and gave an order to 10 of 11 that really have none. Its competing phases and elements may have used any of our builds. Put on one zero, their energies agreed within 0.13 meV per atom in nine of ten, but about one magnetic run in fifty ended in another state."}, "notes": ["The moments are spins alone, and a site's is that within a sphere whose radius is about 0.4 of its atom's shortest bond.", "A label such as Cr1 counts that element's sites, in the structure's order.", "In our tests on five chlorides and bromides, the gap in r²SCAN with a U was up to 1.5 eV too narrow. We have tested no fluoride, whose gap may be several eV too narrow."], "caution": "Some of these results are doubtful; see the notes after them.", "values": {"magnetic_order": "ferromagnetic", "kind_of_order_is_decided_in_this_method": false, "net_moment_μB_per_formula_unit": 12.0, "magnetisation_T": 0.34, "site_moments_μB": {"Cr1": 2.39, "Cr2": 2.39}, "list_of_orders": [{"order": "spins opposed in none of the Cr1–Cr2 pairs at 3.63 Å, all at 3.65 Å, none of the Cr1–Cr1 pairs at 5.26 Å and none of the Cr1–Cr2 pairs at 5.51 Å", "energy_meV_per_magnetic_atom": -0.2}, {"order": "spins opposed in none of the Cr1–Cr2 pairs at 3.63 Å, all at 3.65 Å, all of the Cr1–Cr1 pairs at 5.26 Å and none of the Cr1–Cr2 pairs at 5.51 Å", "energy_meV_per_magnetic_atom": -0.2}, {"order": "spins opposed in none of the Cr1–Cr2 pairs at 3.63 Å, all at 3.65 Å, none of the Cr1–Cr1 pairs at 5.26 Å and all of the Cr1–Cr2 pairs at 5.51 Å", "energy_meV_per_magnetic_atom": -0.1}, {"order": "parallel spins", "energy_meV_per_magnetic_atom": 0}, {"order": "spins opposed in all of the Cr1–Cr2 pairs at 3.63 Å, all at 3.65 Å, all of the Cr1–Cr1 pairs at 5.26 Å and none of the Cr1–Cr2 pairs at 5.51 Å", "energy_meV_per_magnetic_atom": 0.1}]}, "structure": {"cell": {"a": 5.408, "b": 20.694, "c": 9.007, "beta": 126.14}, "sites": [["Na", "4e", 0.2006, 0.0904, 0.7229], ["Ba", "2a", 0, 0, 0], ["Ba", "4e", 0.0282, 0.223, 0.0036], ["Cr", "4e", 0.3122, 0.6034, 0.2897], ["Cr", "4e", 0.5011, 0.6382, 0.9702], ["F", "4e", 0.1022, 0.0981, 0.4355], ["F", "4e", 0.1167, 0.6781, 0.8615], ["F", "4e", 0.1681, 0.6117, 0.4352], ["F", "4e", 0.2795, 0.1076, -0.0052], ["F", "4e", 0.3018, 0.5671, 0.8094], ["F", "4e", 0.2994, 0.2104, 0.3707], ["F", "4e", 0.3174, 0.512, 0.3139], ["F", "4e", 0.3314, 0.6942, 0.2742], ["F", "4e", 0.4622, 0.1782, 0.7054], ["F", "4e", 0.4814, 0.592, 0.1515]], "relaxed_in": "r²SCAN+U (U = 1 eV on Cr)", "starting_structure": "a measured one from the Crystallography Open Database"}, "ground_state": {"method": "r²SCAN+U", "program": "dft", "energy_above_hull_meV_per_atom": 0}, "notes_on_the_results": {"notes": ["By their coarse meshes of k-points, the list's energies can be several meV off.", "The lowest orders that were compared lie within 1 meV per magnetic atom of each other, so in this method the crystal would order only below about 10 K, if at all, unless other pairs of spins couple more strongly.", "The magnetic order is undecided, since the lowest states are too close to rank with confidence. One of them has a net moment of 6.0 μB per formula unit, and the values are for another.", "This is the lowest state found from 50 collinear starts. The list's distances and energies, per Cr, are from rougher runs with fewer k-points, on the structure relaxed from parallel spins. The differences below zero are too small for those runs to tell, and the lowest had no final run. In the rougher runs, an opposed order at +0.1 meV per Cr has a gap in r²SCAN+U that is 0.35 eV wider than parallel spins'. The list leaves out further states, from −0.1 up."]}}